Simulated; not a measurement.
{"material": "amorphous La₀.₆Hf₀.₄O₁.₄₆N₀.₁₆ on 4H-SiC", "family": "amorphous insulators on GaN and silicon carbide", "design": {"channel": "4H-SiC", "host": "La", "guest": "Hf", "share": 0.4, "nitrogen": 0.1}, "what": "one cell of amorphous La₀.₆Hf₀.₄O₁.₄₆N₀.₁₆", "formula": "Hf15La22N6O54", "method": "Quenched from the melt with the learned potential PET-MAD, which also gave the vibrations, and relaxed with its cell in r²SCAN (our DFT code). The gap with vibrations is from one snapshot, so its difference from the gap at rest is noisy. A gap is at Γ. It passes over one filled level for every 20 anions, and up to as many empty ones that are spread over fewer than ten atoms. The optical permittivity is from r²SCAN in VASP.", "check_against_measurements": {"summary": "Barriers for holes were compared with 18 photoemission values from three groups, mostly of simple oxides on GaN. A change of insulator within one group's values was 0.63 eV off, against 1.03 eV for predicting no change, but among the metal oxides alone it was hardly better than predicting no change. Barriers for electrons failed the same check (1.6 eV off, no better than no change), and oxynitrides, the interface's own dipole and the other properties are unchecked.", "properties": {"barrier for holes": {"bar": "missed, with an error in a change of 0.63 eV, where 0.5 was allowed and predicting no change gives 1.03", "least_change_taken_as_resolved": "0.65 eV"}}, "failed": {"barrier for electrons": "an error in a change of 1.63 eV, against a bar of 0.50 and 1.60 for predicting no change"}}, "known_limit": "Against 12 measured cases on GaN and SiC, ten of this method's conduction edges were within about 0.8 eV, as often high as low. MgO's was about 3 eV too low, and that of an oxide of Al and Ti 1.5 eV too high. So a change in the barrier for electrons between insulators was no better than predicting none.", "caveats": ["By our own rule, a cell is partly crystallised if its cations' strongest Bragg peak is over half a perfect crystal's. Glassy ones have 0.15 to 0.4 of it, and some lie between.", "The hybrid's gaps of these glasses can miss those of real films by about 2 eV either way. Silica's is 9.9 eV against a measured 8.9 (Afanas'ev and Stesmans, 2000), and MgO's barriers on GaN are 2.3 eV for holes and 0.1 for electrons, against a measured 1.2 and 2.8 (Supardan and colleagues, 2019)."], "quench_ps": 13.8, "partly_crystallised": false, "density_g_cm3": 7.405, "optical_permittivity_zz": 4.566, "gap_ev": {"r2scan": 3.371, "hse06": 4.2, "dielectric_dependent_pbe0": 4.694, "dielectric_dependent_pbe0_with_vibrations": 4.66}, "cations": {"Hf": {"anions_around": 5.867, "median_bond_angstrom": 2.108}, "La": {"anions_around": 6.545, "median_bond_angstrom": 2.47}}, "largest_force_left_ev_angstrom": 0.036, "structure_from_learned_potential": {"lattice_angstrom": [[11.441, 0.0, 0.0], [0.0, 11.441, 0.0], [0.0, 0.0, 11.441]], "sites_fractional": [["O", 0.7073, 0.2238, 0.7581], ["Hf", 0.9556, 0.9562, 0.0239], ["Hf", 0.3524, 0.571, 0.2953], ["Hf", 0.2993, 0.39, 0.0305], ["O", 0.5126, 0.2411, 0.3988], ["O", 0.7638, 0.8596, 0.7547], ["O", 0.5459, 0.594, 0.302], ["Hf", 0.5438, 0.4191, 0.3724], ["O", 0.1842, 0.6006, 0.3322], ["La", 0.1159, 0.1504, 0.2049], ["O", 0.8456, 0.8666, 0.364], ["La", 0.6475, 0.2192, 0.5564], ["Hf", 0.9211, 0.2091, 0.9646], ["O", 0.1803, 0.9114, 0.1867], ["O", 0.2016, 0.6582, 0.8627], ["O", 0.7905, 0.3576, 0.9877], ["O", 0.4141, 0.526, 0.9933], ["La", 0.5653, 0.7074, 0.4948], ["O", 0.6696, 0.0835, 0.2145], ["O", 0.568, 0.7681, 0.9795], ["O", 0.4836, 0.6809, 0.6762], ["Hf", 0.766, 0.3781, 0.8142], ["O", 0.5695, 0.9077, 0.4321], ["La", 0.8892, 0.833, 0.5842], ["O", 0.0301, 0.7471, 0.4499], ["La", 0.0648, 0.4451, 0.4029], ["La", 0.8092, 0.2505, 0.2716], ["N", 0.8157, 0.5273, 0.734], ["O", 0.4404, 0.2842, 0.6395], ["La", 0.4583, 0.1903, 0.1989], ["O", 0.6096, 0.0422, 0.6422], ["O", 0.6006, 0.423, 0.844], ["O", 0.0102, 0.7369, 0.7191], ["N", 0.8223, 0.0645, 0.9412], ["La", 0.2741, 0.0033, 0.9981], ["La", 0.4418, 0.9516, 0.7062], ["O", 0.0894, 0.8584, 0.9555], ["O", 0.9616, 0.0003, 0.1946], ["N", 0.3769, 0.4515, 0.4373], ["La", 0.3638, 0.9028, 0.2994], ["O", 0.3924, 0.4222, 0.2006], ["O", 0.6464, 0.8292, 0.2238], ["O", 0.5752, 0.0292, 0.864], ["Hf", 0.0395, 0.8757, 0.3122], ["Hf", 0.704, 0.9664, 0.3415], ["La", 0.6445, 0.9657, 0.0402], ["La", 0.1535, 0.1934, 0.7924], ["O", 0.0099, 0.2416, 0.3666], ["O", 0.2115, 0.5678, 0.6016], ["Hf", 0.15, 0.8159, 0.7906], ["O", 0.3213, 0.8607, 0.86], ["O", 0.822, 0.8435, 0.0261], ["O", 0.9603, 0.3145, 0.8275], ["O", 0.0005, 0.7396, 0.2019], ["O", 0.2706, 0.3556, 0.858], ["La", 0.3228, 0.2326, 0.4798], ["La", 0.5966, 0.4362, 0.0536], ["La", 0.4924, 0.2284, 0.8298], ["N", 0.6275, 0.4526, 0.5211], ["O", 0.9633, 0.6069, 0.9461], ["O", 0.9524, 0.269, 0.1288], ["O", 0.1556, 0.4807, 0.0842], ["O", 0.7864, 0.107, 0.4219], ["Hf", 0.7398, 0.0346, 0.7704], ["La", 0.9363, 0.4769, 0.0868], ["La", 0.4146, 0.6788, 0.8719], ["La", 0.8217, 0.6761, 0.2811], ["O", 0.3669, 0.7145, 0.4216], ["O", 0.7725, 0.6662, 0.4968], ["O", 0.8439, 0.3117, 0.5365], ["O", 0.1178, 0.1749, 0.581], ["N", 0.7162, 0.607, 0.1041], ["O", 0.6412, 0.3494, 0.2351], ["O", 0.265, 0.2252, 0.0951], ["O", 0.9007, 0.4796, 0.2942], ["O", 0.4368, 0.9969, 0.123], ["La", 0.1545, 0.6933, 0.0748], ["Hf", 0.5687, 0.7002, 0.143], ["Hf", 0.803, 0.5001, 0.5626], ["La", 0.405, 0.4844, 0.6362], ["O", 0.8678, 0.0632, 0.648], ["O", 0.3321, 0.0439, 0.562], ["O", 0.4716, 0.2794, 0.0179], ["O", 0.2358, 0.8232, 0.6269], ["N", 0.0675, 0.1083, 0.9775], ["O", 0.331, 0.0983, 0.8234], ["Hf", 0.9441, 0.1588, 0.5195], ["Hf", 0.1696, 0.9861, 0.5602], ["O", 0.0167, 0.9994, 0.46], ["Hf", 0.1996, 0.7049, 0.493], ["O", 0.1981, 0.8817, 0.4111], ["La", 0.7817, 0.6989, 0.8981], ["La", 0.0448, 0.5375, 0.7565], ["O", 0.1106, 0.9817, 0.7254], ["O", 0.2984, 0.1166, 0.3169], ["O", 0.9807, 0.511, 0.5567], ["O", 0.3783, 0.7085, 0.1699]]}, "structure_after_r2scan": {"lattice_angstrom": [[11.085, 0.043, -0.281], [0.043, 11.61, -0.042], [-0.281, -0.042, 11.648]], "sites_fractional": [["O", 0.7055, 0.2293, 0.7602], ["Hf", 0.9571, 0.9631, 0.0287], ["Hf", 0.329, 0.5623, 0.2819], ["Hf", 0.3079, 0.3985, 0.039], ["O", 0.516, 0.2394, 0.3949], ["O", 0.7693, 0.8675, 0.7572], ["O", 0.5379, 0.5902, 0.2954], ["Hf", 0.5383, 0.4158, 0.3592], ["O", 0.168, 0.5881, 0.3514], ["La", 0.1226, 0.1445, 0.2046], ["O", 0.8378, 0.8621, 0.3581], ["La", 0.6545, 0.2156, 0.5542], ["Hf", 0.9228, 0.2138, 0.9667], ["O", 0.1633, 0.9154, 0.1786], ["O", 0.2043, 0.6651, 0.8677], ["O", 0.8038, 0.3718, 0.9845], ["O", 0.4419, 0.5547, 0.0219], ["La", 0.5646, 0.7023, 0.4817], ["O", 0.6617, 0.0749, 0.2087], ["O", 0.5579, 0.7673, 0.9735], ["O", 0.4966, 0.7071, 0.6699], ["Hf", 0.7651, 0.3837, 0.8143], ["O", 0.5628, 0.9032, 0.4311], ["La", 0.8875, 0.8318, 0.5833], ["O", 0.0254, 0.752, 0.4554], ["La", 0.0683, 0.428, 0.4194], ["La", 0.8134, 0.222, 0.2621], ["N", 0.8162, 0.5262, 0.733], ["O", 0.4373, 0.288, 0.6401], ["La", 0.459, 0.1897, 0.1948], ["O", 0.6138, 0.0455, 0.6412], ["O", 0.5946, 0.4277, 0.8431], ["O", 0.007, 0.7332, 0.7204], ["N", 0.8187, 0.0713, 0.9502], ["La", 0.2736, 0.0017, 0.9824], ["La", 0.4612, 0.9282, 0.696], ["O", 0.0856, 0.8663, 0.9442], ["O", 0.9474, 0.0081, 0.1988], ["N", 0.3642, 0.4388, 0.4252], ["La", 0.361, 0.8972, 0.2912], ["O", 0.4129, 0.4167, 0.2035], ["O", 0.6215, 0.8249, 0.2183], ["O", 0.5748, 0.0282, 0.8571], ["Hf", 0.0289, 0.8766, 0.3137], ["Hf", 0.6914, 0.9576, 0.3345], ["La", 0.6377, 0.9555, 0.0354], ["La", 0.1416, 0.2019, 0.7853], ["O", 0.0132, 0.2264, 0.366], ["O", 0.2276, 0.5744, 0.6122], ["Hf", 0.15, 0.8191, 0.7866], ["O", 0.3305, 0.8586, 0.8488], ["O", 0.8251, 0.8454, 0.0207], ["O", 0.958, 0.3091, 0.8275], ["O", 0.9964, 0.7396, 0.2089], ["O", 0.2323, 0.3876, 0.8766], ["La", 0.3265, 0.2215, 0.4779], ["La", 0.6136, 0.4294, 0.058], ["La", 0.4938, 0.2264, 0.8261], ["N", 0.6204, 0.4607, 0.5149], ["O", 0.9739, 0.6032, 0.9587], ["O", 0.9597, 0.2725, 0.129], ["O", 0.1964, 0.5106, 0.1289], ["O", 0.7804, 0.0961, 0.421], ["Hf", 0.7456, 0.0385, 0.7733], ["La", 0.9591, 0.4767, 0.104], ["La", 0.4149, 0.6663, 0.8555], ["La", 0.8162, 0.6684, 0.2827], ["O", 0.3608, 0.702, 0.4162], ["O", 0.7778, 0.6623, 0.4983], ["O", 0.8469, 0.3106, 0.5278], ["O", 0.1229, 0.1725, 0.5794], ["N", 0.7123, 0.6082, 0.1041], ["O", 0.6508, 0.3392, 0.2387], ["O", 0.2569, 0.2511, 0.108], ["O", 0.9104, 0.4816, 0.2957], ["O", 0.4302, 0.9994, 0.1172], ["La", 0.1505, 0.7126, 0.0735], ["Hf", 0.5489, 0.687, 0.1278], ["Hf", 0.8054, 0.499, 0.5638], ["La", 0.4256, 0.4854, 0.6159], ["O", 0.8686, 0.0811, 0.6542], ["O", 0.3396, 0.0382, 0.5673], ["O", 0.4621, 0.2913, 0.0108], ["O", 0.2334, 0.8215, 0.6259], ["N", 0.0692, 0.109, 0.9819], ["O", 0.3193, 0.1187, 0.8351], ["Hf", 0.9441, 0.1523, 0.5174], ["Hf", 0.1738, 0.9794, 0.5623], ["O", 0.009, 0.9917, 0.4689], ["Hf", 0.1986, 0.6987, 0.4936], ["O", 0.1967, 0.8811, 0.4077], ["La", 0.7904, 0.6992, 0.8979], ["La", 0.0601, 0.5351, 0.7675], ["O", 0.1105, 0.981, 0.7226], ["O", 0.3084, 0.108, 0.3113], ["O", 0.9902, 0.5022, 0.5694], ["O", 0.3541, 0.7148, 0.1774]]}, "run_times": ["r²SCAN and HSE06 on the channel's crystal in our DFT code (8 atoms): 8 s on 16 vCPUs (Intel Xeon).", "melt, quench and vibrations of the glass with PET-MAD, 6 runs (97 atoms): 1,845 to 2,354 s each on 4 vCPUs (AMD EPYC).", "r²SCAN relaxation of the glass in our DFT code, 6 runs (97 atoms): 405 to 953 s each on 16 vCPUs (AMD EPYC, Intel Xeon).", "levels of the glass in our DFT code, once with HSE06 and twice with dielectric-dependent PBE0, 6 runs (97 atoms): 450 to 757 s each on 16 vCPUs (AMD EPYC, Intel Xeon).", "melt and quench of the insulator on the channel with PET-MAD, 10 runs (271 atoms): 576 to 1,571 s each on 16 vCPUs (AMD EPYC, Intel Xeon).", "r²SCAN relaxation of the stack in our DFT code, 10 runs (367 atoms): 285 to 672 s each on 16 vCPUs (AMD EPYC, Intel Xeon)."]}